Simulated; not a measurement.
{"formula": "HfTe", "space_group": "Pnma", "property": "orbital make-up of the electronic states", "method": {"name": "r²SCAN, with Löwdin's projections of the states", "program": "our DFT code", "known_error": "In our tests on 61 crystals, our DFT code and VASP agreed within 0.05 eV on a centre and 1 point on a share nine times in ten, but another choice of orbitals often changes a share by 10 to 60% of itself, and typically moves a centre by 0.1 eV, or by 0.3 for an early metal's d and 0.7 for a metal's p."}, "notes": ["Our DFT code projects the states on free atoms' orbitals, made orthogonal by Löwdin's method, and our own script averages over energy, so counts and shares are approximate.", "A shell's centre is the mean energy of the middle 80% of its filled states, over all its element's atoms, and its marks are the means around their 10% and 90% points. Its count includes its share of the bonds, so a formally empty shell has one too.", "Energies are from the Fermi level, and states are counted down to −17 eV. A shell may have gaps between its marks, so its centre is a mean and needn't be a level. Weight in a distant band can pull a mark far out, and the centre too.", "Densities of states are of both spins, and are converged to about 5%, except beside narrow peaks and in dips. Those at the Fermi level are averaged over about 0.1 eV, so beside a steep edge they take in its tail.", "The rest of the states lies in shells that aren't named, such as most elements' outer s, or in no orbital, as between the atoms. Most metals' empty p shells aren't projected on, so their neighbours' counts and shares take in part of that weight.", "These states are calculated without spin–orbit coupling, which would split Hf 5d and Te 5p."], "caution": "The crystal's structure or ground state is in some doubt; see the notes after the results.", "values": {"filled_shells": {"Hf 5d": {"electrons_per_atom": 3.2, "centre_eV": -2.72, "lower_mark_eV": null, "upper_mark_eV": -0.7}, "Te 5s": {"electrons_per_atom": 1.6, "centre_eV": -12.83, "lower_mark_eV": -13.7, "upper_mark_eV": -10.7}, "Te 5p": {"electrons_per_atom": 4.3, "centre_eV": -4.59, "lower_mark_eV": -6.5, "upper_mark_eV": -2.6}}, "states_at_the_fermi_level_per_eV_per_atom": 0.33, "mean_states_per_eV_per_atom_in_ranges_from_the_fermi_level": {"−1.5 to 0 eV": 0.62, "−0.3 to 0 eV": 0.18, "0 to 0.3 eV": 0.48, "0 to 1.5 eV": 0.63}, "shares_at_the_fermi_level_percent": {"Hf 5d": 83, "Te 5p": 7, "Te 5s": 2, "the rest": 8}, "states_at_the_fermi_level_per_eV_per_atom_of_its_element": {"Hf 5d": 0.55, "Te 5s": 0.012, "Te 5p": 0.045}}, "structure": {"cell": {"a": 7.478, "b": 3.72, "c": 6.883}, "sites": [["Hf", "4c", 0.0089, 0.25, 0.1837], ["Te", "4c", 0.2049, 0.25, 0.5734]], "relaxed_in": "r²SCAN", "starting_structure": "a calculated one from the Alexandria database"}, "ground_state": {"method": "r²SCAN", "program": "our DFT code", "energy_above_hull_meV_per_atom": 54, "magnetic_order": "none"}, "notes_on_the_results": {"notes": ["Part of Hf 5d lies far down, among the s bands, which pull its lower mark down to −8.1 eV, so that isn't given as a value.", "Within 1.5 eV of the Fermi level the density of states, per eV and atom and averaged over about 0.1 eV, is highest (1.08) at −1.05 eV. It stays above half of that from −1.53 to −0.63 eV, which reaches beyond those 1.5 eV. Within 1.5 eV of the Fermi level it is lowest (0.14) at −0.20 eV.", "The remaining notes are on the crystal's structure and ground state.", "Another structure of this formula, one from Alexandria in space group P4/nmm, lies 27 meV per atom below the crystal."]}, "run_times": {"this_property": ["Our DFT code, r²SCAN single point with density of states (8 atoms, 250 k-points, 1,620-point k-mesh for the density of states): 30 s on 16 vCPUs (AMD EPYC)."]}}